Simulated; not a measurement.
{"formula": "NdOF", "space_group": "R-3m", "property": "band gap", "method": {"name": "HSE06, without phonons or spin–orbit coupling", "program": "our DFT code"}, "notes": ["HSE06's band edges were sought on its k-mesh, at points where the ground state's bands lie at or near their edges, and where its own levels pointed to a narrower gap. So a place that symmetry doesn't fix is usually taken from those bands, and is only rough.", "Real 4f levels can lie within the gap, and absorb light below it.", "Coordinates of k are in the reciprocal axes of the conventional cell.", "The remaining notes are on the crystal's structure and ground state.", "Nd is calculated as trivalent, with its 4f electrons held in the core, so their moment and levels are left out. Its PAW file is pslibrary's, regenerated with an added f projector that was set by agreement with VASP."], "structure": {"cell": {"a": 3.967, "c": 19.748}, "sites": [["Nd", "6c", 0, 0, 0.242], ["O", "6c", 0, 0, 0.1216], ["F", "6c", 0, 0, 0.3698]], "relaxed_in": "r²SCAN", "starting_structure": "a measured one from the Crystallography Open Database"}, "values": {"band_gap_eV": 6.03, "gap_type": "direct", "valence_top_at": "near k = (0.34, 0.34, 0)", "conduction_bottom_at": "near k = (0.34, 0.34, 0)", "least_direct_gap_eV": 6.03}, "ground_state": {"method": "r²SCAN", "program": "our DFT code", "energy_above_hull_meV_per_atom": 0, "band_gap_eV": 4.95, "magnetic_order_without_4f_moments": "none"}, "notes_on_the_results": {"notes": ["The valence bands are as high at a point near k = (0.33, 0.33, 0.5), to within 0.01 eV."], "on_the_method": {"known_error": "In our tests on 19 crystals other than halides to which it gave over 6 eV, HSE06 missed the measured gap, mostly an edge of absorption, by 0.65 eV on average, and was usually too narrow."}}, "run_times": {"this_property": ["Our DFT code, HSE06 single point with band energies (6 atoms, 64 k-points, bands at 3 k-points): 17 s on 16 vCPUs (AMD EPYC)."]}}